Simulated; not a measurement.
{"formula": "Rb2CeCl8", "space_group": "C2/m", "property": "refractive index and optical absorption", "method": {"name": "r²SCAN+rVV10 by independent particles, moved to HSE06's gap, without excitons, local fields, phonons or spin–orbit coupling", "program": "dft", "known_error": "In our tests on 54 crystals with direct gaps over 1.2 eV, it missed the refractive index measured below the gap by 3% on average, while Abbe numbers were about a quarter too high, and absorption near the edge was often only half the measured."}, "notes": ["Local fields, which are strong in a molecule or a molecular ion, would lower the index most along its bonds, and can halve the birefringence. r²SCAN+rVV10 misplaces the f levels of Ce, so the transitions from or to them are unreliable.", "The onsets share the error of HSE06's gap. In our three tests on gaps that end in an empty f level, HSE06 without spin–orbit coupling lay 0 to 1.1 eV above the measured optical gap.", "Coordinates of k are in the reciprocal axes of the conventional cell.", "The remaining notes are on the crystal's structure and ground state.", "The gap of a halide in r²SCAN+rVV10 is typically 25 to 35% too narrow, by our tests."], "caution": "Some of these results are doubtful; see the notes after them.", "values": {"refractive_index_at_long_wavelengths": 1.76, "electronic_permittivity": 3.1, "refractive_index_at_589_nm": 1.82, "refractive_index_at_589_nm_by_polarisation": {"along b": 1.71, "at 16° from a": 1.74, "at 38° from c": 2.01}, "birefringence_at_long_wavelengths": 0.262, "birefringence_at_589_nm": 0.303, "abbe_number": 13, "onset_of_direct_absorption_at_1_per_μm_eV": 3.12, "onset_above_band_gap_eV": 0.21, "onset_of_direct_absorption_at_10_per_μm_eV": 3.43, "direct_absorption_at_589_nm_per_μm": 0, "efficiency_of_an_ideal_solar_cell_0.5_μm_thick_by_direct_absorption_percent": 3.2}, "structure": {"cell": {"a": 10.148, "b": 9.109, "c": 8.286, "beta": 111.77}, "sites": [["Rb", "4i", 0.2334, 0, 0.6225], ["Ce", "2a", 0, 0, 0], ["Cl", "4i", 0.2629, 0, 0.0168], ["Cl", "4i", 0.4281, 0, 0.3738], ["Cl", "8j", 0.0647, 0.1919, 0.2566]], "relaxed_in": "r²SCAN+rVV10", "starting_structure": "a calculated one from the Alexandria database"}, "ground_state": {"method": "r²SCAN+rVV10", "program": "dft", "energy_above_hull_meV_per_atom": 50, "magnetic_order": "none"}, "notes_on_the_results": {"notes": ["Every transition is moved up by 1.45 eV, which makes the least direct gap 2.92 eV, as in HSE06. That is also its band gap, to within 0.02 eV.", "The transition across r²SCAN+rVV10's least direct gap, at the zone-boundary point k = (0, 0, 0.5), is forbidden or nearly so: its Kane energy 2|p|²/m is under 0.01 eV. The first transition at that point whose mean Kane energy is 1 eV or more lies 2.55 eV higher.", "The polarisations' onsets lie close together: their spread, from where one reaches 1 per μm to where all do, is 0.08 eV.", "Up to 10 eV, the mean ε₂, smoothed by 0.1 eV, has peaks of 1.5 at 3.7 eV, 6.0 at 5.5 eV, 0.38 at 7.2 eV and 3.0 at 8.0 eV.", "Sunlight (AM1.5G) offers 2.4 mA/cm² above the band gap of 2.91 eV, of which a film 500 nm thick on a mirror, with no reflection at its front, absorbs 1.3. With only the radiative loss of a perfect absorber with that gap, a film's efficiency would be 3.2%.", "Spin–orbit coupling, which is left out, narrows the band gap by 0.09 eV, and may move the onsets by as much.", "The remaining notes are on the crystal's structure and ground state.", "The crystal's relaxation moved far from the starting structure."]}, "run_times": {"this_property": ["HSE06 single point with band energies (11 atoms, 45 k-points, bands at 5 k-points): 2.4 min on 16 vCPUs (AMD EPYC).", "r²SCAN+rVV10 single point with independent-particle optics (11 atoms, 45 k-points, 117 bands, k·p interpolation between the k-points): 82 s on 4 vCPUs (Intel Xeon).", "r²SCAN+rVV10 single point with independent-particle optics (11 atoms, 45 k-points, 1 k-point for the optics, 31 empty bands): 55 s on 4 vCPUs (Intel Xeon).", "Together these used 48 vCPU-minutes."]}}